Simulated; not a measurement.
{"formula": "Sc2VO4(AsO4)", "space_group": "I-4m2", "property": "pair of antisites", "of": {"defect": "As and V on each other's sites", "charge": 0}, "method": {"name": "r²SCAN supercell, relaxed in a fixed cell", "program": "dft", "known_error": "It wasn't checked against measurement; in our tests larger cells changed it by up to 0.52 eV, and may change it by more where the two atoms aren't neighbours or leave their sites."}, "notes": ["Two nearby atoms of unlike elements, from among As, Sc and V, were exchanged in a supercell of 96 atoms that repeats every 11.3 Å, and all atoms were relaxed in the fixed cell.", "Only the neutral defect was calculated, though in a crystal with a gap a charged one may cost less.", "An element's sites are numbered in the order in which the structure lists them.", "The remaining notes are on the crystal's structure and ground state.", "In our tests on thirteen oxides of pentavalent V, the gap in r²SCAN was from 13% narrower than the measured one to 30% wider, and more often wider."], "caution": "Some of these results are doubtful; see the notes after them.", "structure": {"cell": {"a": 6.753, "c": 6.119}, "sites": [["Sc", "2a", 0, 0, 0], ["Sc", "2c", 0, 0.5, 0.25], ["V", "2b", 0, 0, 0.5], ["As", "2d", 0, 0.5, 0.75], ["O", "8i", 0.1915, 0, 0.6806], ["O", "8i", 0.3123, 0, 0.0687]], "relaxed_in": "r²SCAN", "starting_structure": "a calculated one, made by putting other elements into a structure from the Materials Project or the Crystallography Open Database and relaxing it with the learned potential PET-OMat"}, "values": {"energy_to_exchange_two_nearby_atoms_eV": -0.06}, "ground_state": {"method": "r²SCAN", "program": "dft", "energy_above_hull_meV_per_atom": 1, "magnetic_order": "none"}, "notes_on_the_results": {"notes": ["The cheapest pair is As–V (3.71 Å), whose exchange takes −0.06 eV. Since that is below zero, the crystal is lower with some atoms exchanged than in this order.", "The mean distance to the atoms that were nearest to each site goes from 1.68 to 1.70 Å with V on As's site (4 O) and from 1.70 to 1.68 Å with As on V's site (4 O).", "The crystal's gap in r²SCAN is 3.55 eV, and the swap leaves no level deep in it, and no free electrons or holes.", "A learned potential (PET-OMat) gave DFT its first guess, and found no other low minimum by pushing the atoms around this pair, leaving aside any in which it goes back. Further pairs were relaxed only with that potential, which puts Sc2–V (3.71 Å), Sc1–V (3.06 Å), As–Sc2 (3.06 Å) and As–Sc1 (3.71 Å) higher, though it can misrank them."]}, "run_times": {"this_property": ["The learned potential PET-OMat, relaxations of a supercell with an antisite pair (96 atoms, 5 defect positions): 2.1 min on 16 vCPUs (AMD EPYC).", "r²SCAN relaxation in a fixed cell, 2 runs (96 atoms, 4 k-points): 26 s (5 steps) and 27 s (4 steps) on 16 vCPUs (AMD EPYC).", "r²SCAN single point, 3 runs (96 atoms): from 23 s (4 k-points, spin-polarised) to 48 s (3×3×3 k-mesh) on 16 vCPUs (AMD EPYC), summing to 97 s.", "r²SCAN single point, 2 runs (12 atoms): 4 s (32 k-points) and 12 s (6×6×6 k-mesh) on 4 vCPUs (AMD EPYC).", "Together these used 75 vCPU-minutes.", "Its runs, timed or not, include those on the perfect crystal."]}}